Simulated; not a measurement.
{"formula": "Ca2CuP", "space_group": "P2_1/m", "property": "band gap", "method": {"name": "HSE06, without phonons or spin–orbit coupling, but for the values that name the coupling", "program": "dft", "known_error": "In our tests on 80 compounds of Cu or Ag, HSE06 missed the measured gap by 0.35 eV on average, and was usually too narrow."}, "notes": ["HSE06's band edges were sought on its k-mesh, at points where the ground state's bands lie at or near their edges, and where its own levels pointed to a narrower gap. So a place that symmetry doesn't fix is usually taken from those bands, and is only rough.", "The change that spin–orbit coupling makes to the gap is from HSE06 made self-consistent with it.", "Coordinates of k are in the reciprocal axes of the conventional cell."], "structure": {"cell": {"a": 5.857, "b": 4.078, "c": 7.903, "beta": 109.89}, "sites": [["Ca", "2e", 0.2106, 0.25, 0.4188], ["Ca", "2e", 0.2224, 0.25, 0.9382], ["Cu", "2e", 0.6178, 0.25, 0.7753], ["P", "2e", 0.6465, 0.25, 0.2892]], "relaxed_in": "r²SCAN", "starting_structure": "a calculated one from the Alexandria database"}, "values": {"band_gap_eV": 0.19, "gap_type": "indirect", "valence_top_at": "near k = (0.56, 0, −0.25)", "conduction_bottom_at": "near k = (0.14, 0, 0.38)", "least_direct_gap_eV": 0.63, "least_direct_gap_at": "near k = (0.35, 0.01, 0.31)", "band_gap_with_spin_orbit_eV": 0.19, "least_direct_gap_with_spin_orbit_eV": 0.63}, "ground_state": {"method": "r²SCAN", "program": "dft", "energy_above_hull_meV_per_atom": 106, "band_gap_eV": 0.07, "magnetic_order": "none"}, "run_times": {"this_property": ["HSE06 single point with band energies, 11 runs (8 atoms): from 18 s (96 k-points, bands at 8 k-points) to 46 s (72 k-points, bands at 16 k-points) on 16 vCPUs (Intel Xeon), summing to 5.2 min.", "r²SCAN+SOC single point with band energies (8 atoms, 72 k-points, with a search for the band edges over many further k-points): 8 s on 16 vCPUs (Intel Xeon).", "HSE06+SOC single point with band energies, 2 runs (8 atoms, 72 k-points): 3.6 min (bands at 16 k-points) and 4.6 min (bands at 4 k-points) on 16 vCPUs (Intel Xeon).", "Together these used 3.6 vCPU-hours."]}}